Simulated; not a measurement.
{"formula": "VGe", "space_group": "Cmcm", "property": "Bader charges", "method": {"name": "r²SCAN, with Bader's analysis of the density", "program": "our DFT code", "known_error": "In our tests on over 100 crystals, our DFT code's and VASP's mean charges of an element differed by 0.01 e in the median, and by about 0.3 e at most, in perchlorates, where our DFT code's match a calculation with all the electrons."}, "notes": ["Sites are numbered by element in the order of the structure's list, and are given only where an element's atoms differ by 0.05 e or more.", "A Bader charge is not an oxidation state: in a salt it's usually smaller, and in an alloy it also counts how the atoms share the space.", "Our own script averages the atoms' charges, and gives any maximum of the density on a bond between two like atoms of a non-metal or metalloid to those atoms.", "Electrons between the atoms, as in an electride, count as an atom's unless the density has a maximum there.", "The remaining notes are on the crystal's structure and ground state.", "r²SCAN can give a metal moments that are too large, or that the real one lacks, and can choose the wrong order."], "caution": "The crystal's structure or ground state is in some doubt; see the notes after the results.", "structure": {"cell": {"a": 3.28, "b": 9.026, "c": 11.976}, "sites": [["V", "4c", 0, 0.1042, 0.25], ["V", "8f", 0, 0.4346, 0.114], ["Ge", "4c", 0, 0.8163, 0.25], ["Ge", "8f", 0, 0.1448, 0.0442]], "relaxed_in": "r²SCAN", "starting_structure": "a calculated one from the Alexandria database"}, "values": {"mean_charges_e": {"V": 0.8, "Ge": -0.8}, "charges_of_unlike_sites_e": {"V1": 0.72, "V2": 0.84, "Ge1": -1.05, "Ge2": -0.68}, "mean_basin_volumes_Å3": {"V": 11.4, "Ge": 18.2}}, "ground_state": {"method": "r²SCAN", "program": "our DFT code", "energy_above_hull_meV_per_atom": 95, "magnetic_order": "antiferromagnetic"}, "notes_on_the_results": {"notes": ["The remaining notes are on the crystal's structure and ground state.", "Another structure of this formula, one built by analogy with a form of MnGe, in space group P2_13, lies 20 meV per atom below the crystal."]}, "run_times": {"this_property": ["Our DFT code, r²SCAN single point with Bader charges (24 atoms, 240 k-points, spin-polarised): 87 s on 16 vCPUs (AMD EPYC)."]}}